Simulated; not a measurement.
{"formula": "ZnFe2O4", "space_group": "Fd-3m", "property": "Bader charges", "method": {"name": "r²SCAN+U (U = 2.5 eV on Fe), with Bader's analysis of the density", "program": "our DFT code", "known_error": "In our tests on over 100 crystals, our DFT code's and VASP's mean charges of an element differed by 0.01 e in the median, and by about 0.3 e at most, in perchlorates, where our DFT code's match a calculation with all the electrons."}, "notes": ["A Bader charge is not an oxidation state: in a salt it's usually smaller, and in an alloy it also counts how the atoms share the space.", "Our own script averages the atoms' charges, and gives any maximum of the density on a bond between two like atoms of a non-metal or metalloid to those atoms.", "The remaining notes are on the crystal's structure and ground state.", "In our tests on oxides, the gap in r²SCAN with a U missed measured ones by 0.5 eV on average, and was about as often too wide as too narrow.", "r²SCAN+U can choose the wrong magnetic order, or give one to a crystal that really has none."], "values": {"mean_charges_e": {"Zn": 1.35, "Fe": 1.92, "O": -1.3}, "mean_basin_volumes_Å3": {"Zn": 10.8, "Fe": 7.5, "O": 12.4}}, "structure": {"origin_choice": 2, "cell": {"a": 8.449}, "sites": [["Zn", "8a", 0.125, 0.125, 0.125], ["Fe", "16d", 0.5, 0.5, 0.5], ["O", "32e", 0.26, 0.26, 0.26]], "relaxed_in": "r²SCAN+U (U = 2.5 eV on Fe)", "starting_structure": "a measured one from the Crystallography Open Database"}, "ground_state": {"method": "r²SCAN+U", "program": "our DFT code", "energy_above_hull_meV_per_atom": 0, "magnetic_order": "antiferromagnetic"}, "run_times": {"this_property": ["Our DFT code, r²SCAN+U single point with Bader charges (28 atoms, 216 k-points, spin-polarised): 64 s on 16 vCPUs (AMD EPYC)."]}}